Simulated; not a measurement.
{"formula": "NaBaNpBr6", "space_group": "P-31c", "property": "refractive index and optical absorption", "method": {"name": "r²SCAN+rVV10 by independent particles, moved to HSE06's gap, without excitons, local fields, phonons or spin–orbit coupling", "program": "dft", "known_error": "We have no test on magnets, and in our tests on 54 other crystals with direct gaps over 1.2 eV, it missed the refractive index measured below the gap by 3% on average."}, "notes": ["In a magnet one shift for all transitions is crude, and those within an ion's own shell, which colour many such crystals, are missing. Its magnetic order, with its orbitals, has less symmetry than the given structure, and so adds to any difference between polarisations. Domains, or warmth, would average that part out. With Np, spin–orbit coupling could lower the edge by anything from almost nothing to about 1.2 eV, and no value from this spectrum is corrected for that. If p, d or f levels of Np form a band edge, spin–orbit coupling mixes them, which can brighten a weak or forbidden transition, though not one that parity forbids, and can shrink the spread between polarisations. r²SCAN+rVV10 misplaces the f levels of Np, so the transitions from or to them are unreliable.", "Spin–orbit coupling, which is left out, splits a partly filled f shell, and may change the gap and this spectrum markedly.", "The onsets share the error of HSE06's gap. We have no test on such magnets, and in our tests on four magnetic dioxides of actinides HSE06 missed the measured gap by 0.3 eV on average.", "The remaining notes are on the crystal's structure and ground state.", "A partly filled 5f shell has several states in r²SCAN, and a calculation can end in one that is up to 0.1 eV per atom above the lowest, with another gap and another ranking of the magnetic orders.", "The ground state's moments on neptunium are the spins alone, without the orbital moments that spin–orbit coupling brings. The real moments on neptunium, and their order, may be quite different, or they may vanish.", "r²SCAN puts the filled 5f levels of neptunium too high and the empty ones too low, so the real gap may be much wider than r²SCAN's, as it was by 1.5 to 2 eV in our tests of three dioxides.", "With spin–orbit coupling a gap in r²SCAN+rVV10 is usually too narrow, so it needn't be nearer the real one than the gap without.", "r²SCAN+rVV10 can choose the wrong magnetic order, or give one to a crystal that really has none."], "caution": "Some of these results are doubtful; see the notes after them.", "values": {"refractive_index_at_long_wavelengths": 1.72, "electronic_permittivity": 2.97, "refractive_index_at_589_nm": 1.75, "refractive_index_at_589_nm_by_polarisation": {"across c": 1.76, "along c": 1.74}, "birefringence_at_long_wavelengths": 0.025, "birefringence_at_589_nm": 0.03, "abbe_number": 37, "onset_of_direct_absorption_at_1_per_μm_eV": 4.9, "onset_above_band_gap_eV": 1.14, "onset_of_direct_absorption_at_10_per_μm_eV": 5.06, "direct_absorption_at_589_nm_per_μm": 0, "efficiency_of_an_ideal_solar_cell_0.5_μm_thick_by_direct_absorption_percent": 0.0}, "structure": {"cell": {"a": 7.46, "c": 13.649}, "sites": [["Na", "2c", "1/3", "2/3", 0.25], ["Ba", "2b", 0, 0, 0], ["Np", "2d", "2/3", "1/3", 0.25], ["Br", "12i", 0.0023, 0.3606, 0.6293]], "relaxed_in": "r²SCAN+rVV10", "starting_structure": "a calculated one from the Alexandria database"}, "ground_state": {"method": "r²SCAN+rVV10", "program": "dft", "energy_above_hull_meV_per_atom": 78, "magnetic_order": "ferromagnetic", "kind_of_order_is_decided_in_this_method": false}, "notes_on_the_results": {"notes": ["Every transition is moved up by 1.88 eV, which makes the least direct gap 3.80 eV, as in HSE06. The band gap in HSE06 is 3.76 eV, and without phonons nothing is absorbed between the two.", "The transition across r²SCAN+rVV10's least direct gap, at Γ, is forbidden or nearly so: its Kane energy 2|p|²/m is under 0.01 eV. No transition at that point up to 3.0 eV higher has a mean Kane energy of 1 eV.", "Direct absorption that is under 1 per μm, but can still matter in a thick piece, begins at the least direct gap of 3.80 eV.", "Some polarisation reaches 1 per μm at 4.87 eV, and at 5.01 eV all of them do, a spread of 0.13 eV. By axis, it is first reached at 4.89 eV across c and 4.93 eV along c.", "Up to 11 eV, the mean ε₂, smoothed by 0.1 eV, has peaks of 1.4 at 5.3 eV, 0.54 at 6.1 eV and 4.2 at 8.2 eV.", "The order of its spins splits polarisations that the given structure makes alike, so the spread of the onsets is unsure, and the birefringence may owe something to that order.", "The remaining notes are on the crystal's structure and ground state.", "The magnetic order is undecided, since the lowest states are too close to rank with confidence. The spins lie 7.4 Å or more apart and hardly couple, so they would be paramagnetic at all but the lowest temperatures.", "A distortion to a lower symmetry strains the crystal by up to 0.8% and shifts atoms by up to 0.03 Å, which is averaged out in the structure that is given."]}, "run_times": {"this_property": ["HSE06 single point with band energies, 2 runs (18 atoms, 12 k-points, bands at 5 k-points, spin-polarised): 8.7 min each on 32 vCPUs (Intel Xeon).", "PBEsol+U single point, 3 runs (18 atoms, 4 k-points, spin-polarised): 15 to 89 s each on 4 vCPUs (Intel Xeon), summing to 2.1 min.", "PBEsol+U search for the lowest filling of the orbitals (18 atoms, 4 k-points, spin-polarised, light settings): 3.2 min on 4 vCPUs (Intel Xeon).", "r²SCAN+rVV10 single point with independent-particle optics, 2 runs (18 atoms, 60 k-points, spin-polarised): 7.1 min (1 k-point for the optics, 72 empty bands) and 27 min (145 empty bands, k·p interpolation between the k-points) on 16 vCPUs (Intel Xeon).", "Together these used 19 vCPU-hours."]}}